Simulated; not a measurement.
{"formula": "Na5H7Se4O18", "space_group": "P-1", "property": "band gap under pressure", "method": {"name": "r²SCAN, from cells of slightly less and more volume with the shape and atoms relaxed, at 0 K", "program": "dft", "known_error": "In our tests of r²SCAN on nine mostly stiff crystals without moments, the gap's dE/d ln V was on average 1.0 eV from the measured one and its dE/dP 7 meV per GPa, though a soft crystal's error per GPa can be many times that."}, "notes": ["The remaining notes are on the crystal's structure and ground state.", "The gap in r²SCAN is typically 20 to 30% too narrow, by our tests."], "caution": "Some of these results are doubtful; see the notes after them.", "structure": {"cell": {"a": 5.935, "b": 7.256, "c": 9.869, "alpha": 102.67, "beta": 98.87, "gamma": 100.46}, "sites": [["Na", "1a", 0, 0, 0], ["Na", "2i", 0.1325, 0.169, 0.397], ["Na", "2i", 0.3433, 0.2588, 0.8053], ["H", "1f", 0.5, 0, 0.5], ["H", "2i", -0.0482, 0.3278, 0.9175], ["H", "2i", 0.1478, 0.395, 0.0542], ["H", "2i", 0.2803, 0.5546, 0.6201], ["Se", "2i", 0.2493, 0.6885, 0.3724], ["Se", "2i", 0.413, 0.7976, 0.825], ["O", "2i", 0.0528, 0.8178, 0.3962], ["O", "2i", 0.0951, 0.3, 0.9631], ["O", "2i", 0.2194, 0.915, 0.7725], ["O", "2i", 0.2264, 0.5124, 0.4514], ["O", "2i", 0.2575, 0.6094, 0.2055], ["O", "2i", 0.3074, 0.5585, 0.7242], ["O", "2i", 0.3307, 0.1253, 0.2073], ["O", "2i", 0.4147, 0.7753, 0.9842], ["O", "2i", 0.4842, 0.1616, 0.5552]], "relaxed_in": "r²SCAN", "starting_structure": "a measured one from the Crystallography Open Database"}, "values": {"gap_slope_with_pressure_meV_per_GPa": 21.7, "gap_slope_with_log_volume_eV": -0.75, "least_direct_gap_slope_with_log_volume_eV": -0.65, "hydrostatic_bulk_modulus_GPa": 34.4}, "ground_state": {"method": "r²SCAN", "program": "dft", "energy_above_hull_meV_per_atom": 0, "band_gap_eV": 4.4, "magnetic_order": "none"}, "notes_on_the_results": {"notes": ["With 2% less and more volume (steps of 0.02 in ln V), and the shape and atoms relaxed, the pressure changes by +0.73 and −0.65 GPa, which is a bulk modulus of 34.4 GPa. Each 1% of volume changes a by 0.40%, b by 0.34% and c by 0.30%, and the angles too.", "The r²SCAN gap changes by +16 meV when squeezed and by −14 meV when stretched, so dE/d ln V is −0.75 eV and dE/dP is 21.7 meV per GPa.", "The least direct gap changes by +14 meV when squeezed and by −12 meV when stretched, so its dE/d ln V is −0.65 eV and its dE/dP is 18.9 meV per GPa.", "A slope of under 1 eV in the volume is within the method's error, so even its sign is unsure."]}, "run_times": {"this_property": ["r²SCAN relaxation in a fixed cell, 9 runs (34 atoms, 112 k-points): from 27 s (4 steps) to 73 s (7 steps) on 16 vCPUs (AMD EPYC), summing to 8.7 min.", "r²SCAN single point with band energies, 3 runs (34 atoms, bands at 76 k-points): from 15 s to 16 s (both of those: 30 k-points) on 16 vCPUs (AMD EPYC), summing to 46 s.", "Together these used 2.5 vCPU-hours."]}}